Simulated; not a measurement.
{"formula": "LiBa2Si3", "space_group": "Fddd", "property": "electric field gradients and quadrupole couplings", "method": {"name": "r²SCAN", "program": "dft", "known_error": "In our tests on 74 crystals, 83 quadrupole couplings of various elements lay typically 10% from the measured ones, and within 25% four times in five, though small ones can be far off."}, "notes": ["The gradients are for atoms at rest. Vzz is the tensor's principal value of largest size. A coupling is the size of eQVzz/h, for the isotope's tabulated quadrupole moment Q (Stone, IAEA, INDC(NDS)-0833, 2021). A site's number counts its element's sites in the structure's order."], "caution": "Some of these results are doubtful; see the notes after them.", "structure": {"origin_choice": 2, "cell": {"a": 8.743, "b": 15.2, "c": 19.535}, "sites": [["Li", "16f", 0.125, 0.2926, 0.125], ["Ba", "16g", 0.125, 0.125, 0.0007], ["Ba", "16g", 0.125, 0.125, 0.4997], ["Si", "16f", 0.125, 0.4677, 0.125], ["Si", "32h", 0.1112, 0.2966, 0.8788]], "relaxed_in": "r²SCAN", "starting_structure": "a calculated one from the Materials Project"}, "values": {"sites": {"Li": {"Vzz_1e21_V_per_m2": 0.31, "asymmetry": 0.06, "Vzz_axis": "along c", "isotope": "7Li", "quadrupole_coupling_size_MHz": 0.298, "highest_NQR_line_MHz": 0.149}, "Ba1": {"Vzz_1e21_V_per_m2": 4.65, "asymmetry": 0.07, "isotope": "137Ba", "quadrupole_coupling_size_MHz": 26.5, "highest_NQR_line_MHz": 13.3}, "Ba2": {"Vzz_1e21_V_per_m2": 5.98, "asymmetry": 0.21, "isotope": "137Ba", "quadrupole_coupling_size_MHz": 34.2, "highest_NQR_line_MHz": 17.2}, "Si1": {"Vzz_1e21_V_per_m2": 1.72, "asymmetry": 0.57}, "Si2": {"Vzz_1e21_V_per_m2": -1.55, "asymmetry": 0.89}}}, "ground_state": {"method": "r²SCAN", "program": "dft", "energy_above_hull_meV_per_atom": 0, "magnetic_order": "none"}, "notes_on_the_results": {"notes": ["Among the atoms of Li, Vzz lies along 2 different directions.", "Where the asymmetry is near 1, Vzz's sign and axis say little.", "The remaining notes are on the crystal's structure and ground state.", "Learned potentials relaxed some other structures of this formula and put them higher, and DFT didn't calculate them, so one may still be lower.", "In r²SCAN, a gap as narrow as this crystal's is often half the real one, or less."]}, "run_times": {"this_property": ["r²SCAN single point with electric field gradients (24 atoms, 75 k-points): 8 s on 16 vCPUs (AMD EPYC)."]}}